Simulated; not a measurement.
{"formula": "BaFe2Nb2(PO4)6", "space_group": "R3", "property": "band gap", "method": {"name": "HSE06, without phonons or spin–orbit coupling", "program": "dft", "known_error": "In our tests on 44 magnetic insulators of 3d metals, HSE06 missed the measured gap, mostly an edge of absorption, by 0.7 eV on average, and was usually too wide."}, "notes": ["Excitations within a partly filled d shell can absorb light far below this gap.", "Coordinates of k are in the reciprocal axes of the conventional cell.", "The remaining notes are on the crystal's structure and ground state.", "r²SCAN+U can choose the wrong magnetic order, or give one to a crystal that really has none."], "caution": "The crystal's structure or ground state is in some doubt; see the notes after the results.", "structure": {"cell": {"a": 8.392, "c": 23.527}, "sites": [["Ba", "3a", 0, 0, -0.0006], ["Fe", "3a", 0, 0, 0.1477], ["Fe", "3a", 0, 0, 0.6463], ["Nb", "3a", 0, 0, 0.3474], ["Nb", "3a", 0, 0, 0.8472], ["P", "9b", 0.0068, 0.2898, 0.7444], ["P", "9b", 0.0068, 0.721, 0.2462], ["O", "9b", -0.0014, 0.8151, 0.9012], ["O", "9b", 0.0684, 0.2184, 0.3933], ["O", "9b", 0.0314, 0.8255, 0.1922], ["O", "9b", 0.0841, 0.2271, 0.6969], ["O", "9b", 0.1807, 0.73, 0.2657], ["O", "9b", 0.136, 0.4913, 0.7573], ["O", "9b", 0.1587, 0.4658, 0.4662], ["O", "9b", 0.1914, 0.7422, 0.9626]], "relaxed_in": "r²SCAN+U (U = 2.5 eV on Fe)", "starting_structure": "a calculated one from the Materials Project"}, "values": {"band_gap_eV": 4.17, "gap_type": "direct", "valence_top_at": "zone-boundary point k = (0, 0.5, 1)", "conduction_bottom_at": "zone-boundary point k = (0, 0.5, 1)", "least_direct_gap_eV": 4.17, "sizes_of_the_largest_moments_within_atomic_spheres_μB": {"Fe": 4.11}}, "ground_state": {"method": "r²SCAN+U", "program": "dft", "energy_above_hull_meV_per_atom": 17, "band_gap_eV": 3.04, "magnetic_order": "ferrimagnetic"}, "notes_on_the_results": {"notes": ["Both edges belong to the spin of the negative moments.", "The conduction bands are as low at the zone-boundary point k = (0, 0, 1.5), to within 0.01 eV.", "The remaining notes are on the crystal's structure and ground state.", "The crystal lies 17 meV per atom above another structure of this formula, one from the Materials Project in space group P2_1/c.", "Its opposed Fe moments are equal, as in an antiferromagnet, and it counts as ferrimagnetic only because no symmetry relates their sites."]}, "run_times": {"this_property": ["HSE06 single point with band energies (35 atoms, 16 k-points, bands at 3 k-points, spin-polarised): 2.1 min on 16 vCPUs (AMD EPYC)."]}}